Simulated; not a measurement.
{"formula": "La4Ge3Si", "space_group": "Pmm2", "property": "electric field gradients and quadrupole couplings", "method": {"name": "r²SCAN", "program": "dft", "known_error": "In our tests on 74 crystals, none a known magnet or with a U, 83 quadrupole couplings lay typically 10% from the measured ones, but small ones can be far off, and in four salts with nearly degenerate d orbitals Fe's Mössbauer splittings were mostly 1.6 to 3 times too large."}, "notes": ["The gradients are for atoms at rest. Vzz is the tensor's principal value of largest size. A coupling is the size of eQVzz/h, for the isotope's tabulated quadrupole moment Q (Stone, IAEA, INDC(NDS)-0833, 2021). A site's number counts its element's sites in the structure's order.", "The gradients are those of the magnetic state, whose order, uneven filling of the orbitals or slight distortion can give a site a gradient or an asymmetry that the structure's symmetry forbids. Where it makes a site's atoms differ, the largest is given. An NQR line leaves out the hyperfine field of that order, which would split it.", "The remaining notes are on the crystal's structure and ground state.", "r²SCAN can give a metal moments that are too large, or that the real one lacks, and can choose the wrong order."], "caution": "Some of these results are doubtful; see the notes after them.", "values": {"sites": {"La1": {"Vzz_1e21_V_per_m2": -3.73, "asymmetry": 0.85, "Vzz_axis": "along a", "isotope": "139La", "quadrupole_coupling_size_MHz": 18.6, "highest_NQR_line_MHz": 3.67}, "La2": {"Vzz_1e21_V_per_m2": -3.66, "asymmetry": 0.91, "Vzz_axis": "along a", "isotope": "139La", "quadrupole_coupling_size_MHz": 18.2, "highest_NQR_line_MHz": 3.56}, "La3": {"Vzz_1e21_V_per_m2": -2.93, "asymmetry": 0.58, "Vzz_axis": "along a", "isotope": "139La", "quadrupole_coupling_size_MHz": 14.6, "highest_NQR_line_MHz": 3.02}, "La4": {"Vzz_1e21_V_per_m2": -3.24, "asymmetry": 0.63, "Vzz_axis": "along a", "isotope": "139La", "quadrupole_coupling_size_MHz": 16.1, "highest_NQR_line_MHz": 3.31}, "Ge1": {"Vzz_1e21_V_per_m2": -10.7, "asymmetry": 0.47, "isotope": "73Ge", "quadrupole_coupling_size_MHz": 50.8, "highest_NQR_line_MHz": 8.32}, "Ge2": {"Vzz_1e21_V_per_m2": -9.51, "asymmetry": 0.61, "isotope": "73Ge", "quadrupole_coupling_size_MHz": 45.1, "highest_NQR_line_MHz": 7.28}, "Ge3": {"Vzz_1e21_V_per_m2": -10.8, "asymmetry": 0.44, "isotope": "73Ge", "quadrupole_coupling_size_MHz": 51.2, "highest_NQR_line_MHz": 8.4}, "Si": {"Vzz_1e21_V_per_m2": -3.85, "asymmetry": 0.69}}}, "structure": {"cell": {"a": 4.095, "b": 4.582, "c": 11.403}, "sites": [["La", "1a", 0, 0, 0], ["La", "1b", 0, 0.5, 0.5007], ["La", "1c", 0.5, 0, 0.7196], ["La", "1d", 0.5, 0.5, 0.217], ["Ge", "1a", 0, 0, 0.2849], ["Ge", "1b", 0, 0.5, 0.789], ["Ge", "1c", 0.5, 0, 0.4343], ["Si", "1d", 0.5, 0.5, 0.9306]], "relaxed_in": "r²SCAN", "starting_structure": "a guess, made by putting other elements into another crystal's structure, and relaxing or resizing it with learned potentials"}, "ground_state": {"method": "r²SCAN", "program": "dft", "energy_above_hull_meV_per_atom": 23, "magnetic_order": "ferrimagnetic", "kind_of_order_is_decided_in_this_method": false}, "notes_on_the_results": {"notes": ["At Ge1, Ge2, Ge3 and Si, a coarser mesh of k-points may change the gradient by up to a quarter, or by 0.04 × 10²¹ V/m² where it is small.", "Where the asymmetry is near 1, Vzz's sign and axis say little.", "The remaining notes are on the crystal's structure and ground state.", "The magnetic order is undecided, since a rougher run with opposed spins, which are slight within the atomic spheres, ended near or below parallel spins and wasn't followed up."]}, "run_times": {"this_property": ["r²SCAN single point with electric field gradients, 2 runs (8 atoms, spin-polarised): 92 s (880 k-points) and 2.5 min (1,820 k-points) on 16 vCPUs (AMD EPYC)."]}}